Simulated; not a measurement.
{"property": "core-level binding energies and their shifts (XPS)", "surface": "Ir(111), with a quarter layer of O in fcc hollows (2×2)", "species": "SiH2I2 (diiodosilane), adsorbed whole. 1 of its I is bonded to 1 Ir of the surface; its Si is bonded to 1 O of the surface.", "structure_from": "r²SCAN+rVV10 in our DFT code relaxed it, after a search with a learned potential. It's the lowest structure found in which the adsorbate stays whole, but the search also met a lower product of a reaction. In that functional it lies at -1.39 eV from the clean slab and the free adsorbate.", "series": ["Core levels after adsorption of the disubstituted silanes, SiH2X2, on Ir(111), with a quarter layer of O in fcc hollows (2×2), changing the group X", "Core levels after adsorption of SiH2I2 on metals with adsorbed O, changing the metal, with its usual cover of O"], "slab": "The slab was cut from the bulk crystal, with 4 atomic layers. The lowest 2 are held at the bulk's places. Here its cell has 64 Ir, 4 O, Si, 2 H and 2 I in all, on 1.02 nm², which makes 0.98 of the added species per nm².", "definition": "A binding energy is the energy that takes one electron out of that atom's core shell, with the other electrons relaxed and the nuclei held, as in the main line of an X-ray photoelectron spectrum (XPS). It counts from the Fermi level. For a shift from a gas, the clean face's work function is added. A shift is this line less the other, so that a positive one is a higher binding energy. Its initial-state part is the change in the depth of the shell's Kohn–Sham level without a hole, and its final-state part is the rest, which is negative where the hole is better screened. Satellites, multiplets and vibrations are left out.", "method": "Plane-wave PAW DFT in VASP 6.6.1, in r²SCAN, RPBE and PBEsol, all on that one structure, with a cutoff of 450 eV, real-space projectors, Gaussian smearing of 0.15 eV, a shifted 3×3 mesh, and the Coulomb kernel cut off across the vacuum. The PAW files are Ir, O, Si_GW, H and I. Each energy is the difference of two self-consistent total energies, with and without the hole (ΔSCF). The hole is spherical and has no spin, and the rest of the core is frozen. The runs have no spin. The electron goes to the Fermi level. Our own classical correction, for a charge and its mirror image with the calculated dipole, takes out the repulsion of the hole's periodic images. Charges are Bader's, from critic2, and count the hole's own. They're only a rough guide to a shift, since a hole makes its atom's basin swell, and the border between two atoms of one element moves easily. So a species' gain of Bader electrons overstates what the hole draws from the slab, most of all where its atom is bonded to the surface. A bond here is a distance within about 0.4 Å of the sum of two covalent radii.", "scale": "The calculation gives only differences, so each functional is made to match one measured line of each element, which no shift depends on: Si 2p3/2 at 107.1 eV in SiH4 gas (our estimate from the 107.3 eV that Ozaki et al., 2016 give for Si 2p, which we take for the doublet's centre); I 3d5/2 at 627.56 eV in HI gas (as given by Beach, 1985); Ir 4f7/2 at 60.8 eV from the Fermi level in iridium (as given by the X-Ray Data Booklet); O 1s at 539.9 eV in H2O gas (as given by Ozaki et al., 2016).", "known_errors": "Our lab check was on faces of metals, clean and with atoms or small molecules. r²SCAN missed 19 measured shifts of the substrate's own top atoms by 0.07 eV on average, or 20% of their mean size (RPBE by 0.06 eV and PBEsol by 0.06 eV), and by 0.1 at most, and had the right sign in 15 of the 15 of 0.2 eV or more. It missed 34 binding energies by 0.20 eV on average, or 0.05% (RPBE by 0.26 eV and PBEsol by 0.27 eV), and by 0.7 at most. In a change of those from one species or surface to another it missed by 0.29 eV, or 23% of the changes' mean size. That met our own marks. It had no case like this one, with such a species on this sort of substrate, so these values' errors may be larger. On the molecules by which we chose the PAW files, r²SCAN's shifts differed on average from those of all-electron PySCF, whose whole core relaxes, by 0.18 eV for Si (7%; 6 molecules; 0.11 eV in the final-state part alone), 0.05 eV for I (1%; 3 molecules; 0.32 eV in the final-state part alone) and 0.03 eV for O (2%; 8 molecules; 0.05 eV in the final-state part alone). No all-electron calculation has tested the frozen core of Ir. In tests on Al, Cu or Ru, a line moved by 0.02 eV on average and 0.07 at most with the holes twice as far apart, at the same coverage (6 holes, in PBEsol); by 0.01 eV on average and 0.02 at most with a finer k-mesh (6 holes, in PBEsol); by 0.04 eV on average and 0.14 at most with a cutoff of 600 eV and exact projectors (6 holes, in r²SCAN). At the top of a tall species the holes' distance moved one by 0.11 eV. No thicker slab of a metal was tested. No shift of a surface species from a free molecule was checked against measurements, and such a one also has the error of the face's vacuum level. The lines are for this coverage, and include the field of the species in the other cells. In three PBEsol tests outside metals, a quarter of the coverage moved a line by 0.14 to 0.37 eV, or 14 to 27% of the species' change to the vacuum level. A line also depends on its structure: bonds 0.02 Å shorter moved one molecule's Hf 4f by 0.22 eV.", "substrate": {"about": "Its own lines are of a hole in a supercell of 64 atoms of the bulk crystal, at the slab's calculated lattice. The scales' crystals have lattices of their own, so even a pure metal's line can differ a little from the one that sets its scale.", "binding_energy_eV": {"Ir 4f7/2": {"r²SCAN": 60.81, "RPBE": 60.81, "PBEsol": 60.81}}, "clean_face's_work_function_eV": {"r²SCAN": 5.71, "RPBE": 5.47, "PBEsol": 5.73}, "work_function_with_the_species_in_r²SCAN_eV": 6.08}, "lines": [{"line": "Si 2p3/2", "atom": "Si1", "which_is": "Si in SiH2I2, bonded to 2 H and 2 I, and to O of the surface", "atoms_like_it_with_itself": 1, "bond_lengths_ang": {"H": [1.48, 1.48], "I": [2.59, 2.67], "surface O": [1.81]}, "height_over_the_clean_face's_outermost_heavy_atom_ang": 2.0, "binding_energy_eV": {"r²SCAN": 100.53, "RPBE": 100.55, "PBEsol": 100.52}, "shifts": [{"from": "free SiH2I2's Si bonded to 2 H and 2 I", "eV": {"r²SCAN": -1.78, "RPBE": -1.82, "PBEsol": -1.71}, "initial-state_part_in_r²SCAN_eV": 0.31, "final-state_part_in_r²SCAN_eV": -2.09}], "in_r²SCAN": {"bader_charge_without_and_with_the_hole_e": [2.43, 1.48], "species'_gain_of_bader_electrons_with_the_hole": 0.75, "correction_for_the_hole's_images_already_included_eV": -0.04}}, {"line": "I 3d5/2", "atom": "I2", "which_is": "I in SiH2I2, bonded to Si, and to Ir of the surface", "atoms_like_it_with_itself": 1, "bond_lengths_ang": {"Si": [2.67], "surface Ir": [2.65]}, "height_over_the_clean_face's_outermost_heavy_atom_ang": 1.5, "binding_energy_eV": {"r²SCAN": 619.37, "RPBE": 619.49, "PBEsol": 619.48}, "shifts": [{"from": "free SiH2I2's I bonded to Si", "eV": {"r²SCAN": -1.55, "RPBE": -1.63, "PBEsol": -1.43}, "initial-state_part_in_r²SCAN_eV": 1.26, "final-state_part_in_r²SCAN_eV": -2.81}], "in_r²SCAN": {"bader_charge_without_and_with_the_hole_e": [-0.13, 0.14], "species'_gain_of_bader_electrons_with_the_hole": 0.71, "correction_for_the_hole's_images_already_included_eV": -0.02}}, {"line": "I 3d5/2", "atom": "I3", "which_is": "I in SiH2I2, bonded to Si", "atoms_like_it_with_itself": 1, "bond_lengths_ang": {"Si": [2.59]}, "height_over_the_clean_face's_outermost_heavy_atom_ang": 4.4, "doubt": "The hole draws much of an electron from the slab, although it lies over 4 Å above the surface. That state may be weak in a spectrum, whose main line would then lie higher.", "binding_energy_eV": {"r²SCAN": 618.35, "RPBE": 618.57, "PBEsol": 618.5}, "shifts": [{"from": "free SiH2I2's I bonded to Si", "eV": {"r²SCAN": -2.58, "RPBE": -2.55, "PBEsol": -2.41}, "initial-state_part_in_r²SCAN_eV": -0.6, "final-state_part_in_r²SCAN_eV": -1.98}], "in_r²SCAN": {"bader_charge_without_and_with_the_hole_e": [-0.49, 0.04], "species'_gain_of_bader_electrons_with_the_hole": 0.57, "correction_for_the_hole's_images_already_included_eV": -0.3}}, {"line": "Ir 4f7/2", "atom": "Ir4", "which_is": "surface Ir bonded to 9 Ir, and to I of the species", "atoms_like_it_with_itself": 1, "bond_lengths_ang": {"Ir": "2.71 to 2.74", "species I": [2.65]}, "height_over_the_clean_face's_outermost_heavy_atom_ang": -1.2, "binding_energy_eV": {"r²SCAN": 60.4, "RPBE": 60.41, "PBEsol": 60.41}, "shifts": [{"from": "the substrate's own line", "eV": {"r²SCAN": -0.41, "RPBE": -0.4, "PBEsol": -0.39}, "initial-state_part_in_r²SCAN_eV": -0.52, "final-state_part_in_r²SCAN_eV": 0.11}], "in_r²SCAN": {"bader_charge_without_and_with_the_hole_e": [-0.07, -0.23], "correction_for_the_hole's_images_already_included_eV": 0.0}}, {"line": "O 1s", "atom": "O5", "which_is": "surface O bonded to 3 Ir, and to Si of the species", "atoms_like_it_with_itself": 1, "bond_lengths_ang": {"Ir": [2.12, 2.12, 2.17], "species Si": [1.81]}, "height_over_the_clean_face's_outermost_heavy_atom_ang": 0.2, "binding_energy_eV": {"r²SCAN": 530.57, "RPBE": 530.68, "PBEsol": 530.9}, "in_r²SCAN": {"bader_charge_without_and_with_the_hole_e": [-1.17, -0.83], "correction_for_the_hole's_images_already_included_eV": 0.0}}], "agreement_of_the_functionals": {"shifts_whose_sign_they_agree_on": 4, "shifts_whose_sign_they_disagree_on": 0, "their_mean_span": "0.12 eV, or 8% of the shifts' mean size"}, "clean_face's_top_atoms'_binding_energies_in_r²SCAN_eV": ["O bonded to 3 Ir, 0.0 Å deep: 530.22", "Ir bonded to O and 9 Ir, 1.2 Å deep: 60.71", "Ir bonded to 9 Ir, 1.3 Å deep: 60.08", "Ir bonded to 12 Ir, 3.4 Å deep: 60.88"], "structure": {"about": "In Å, with z along the outward normal. The atoms with lines are numbered, and the rest of the species and the slab's nearest atoms follow.", "cell_ang": [[10.844, 0.0, 0.0], [-5.422, 9.391, 0.0], [0.0, 0.0, 23.0]], "atoms": ["Si1 0.00 0.00 0.00", "I2 0.01 2.62 -0.49", "I3 -0.04 0.80 2.47", "Ir4 0.03 2.89 -3.13", "O5 0.03 -0.17 -1.80", "H -1.31 -0.69 0.08", "H 1.30 -0.70 0.12", "Ir -1.39 0.57 -3.20", "Ir 1.44 0.57 -3.20", "Ir 0.03 -1.85 -3.18", "Ir 0.03 1.35 -5.38", "Ir 1.38 3.68 -5.37", "Ir 2.76 2.86 -3.15", "Ir -1.32 3.68 -5.38", "Ir -2.71 2.85 -3.15", "Ir -1.28 5.30 -3.14", "Ir 1.33 5.30 -3.14", "O -2.69 4.47 -1.93", "O 2.74 4.48 -1.92", "Ir 2.73 -1.78 -3.22", "Ir -2.67 -1.79 -3.21"]}, "run_times": ["the ground state of a slab in VASP, in PBEsol and then RPBE and then r²SCAN (73 atoms): 1,936 s on 16 vCPUs (AMD EPYC).", "a core hole of a slab in VASP, in PBEsol and then RPBE and then r²SCAN, 5 runs (73 atoms): 1,843 to 3,653 s each on 16 vCPUs (AMD EPYC, Intel Xeon)."]}